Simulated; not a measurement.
{"formula": "C22H8F8", "space_group": "P-1", "property": "point defect", "of": {"defect": "F vacancy", "site": ["F", "2i", 0.4935, 0.9927, 0.3501]}, "method": {"name": "HSE06 supercell at one k-point, with the atoms held where r²SCAN+rVV10 left them after a search in PBEsol, and corrected for its size", "program": "VASP 6.6.1, with our DFT code for the band gap and the permittivities, and pydefect 0.10.1 for the correction", "known_error": "Seven anion vacancies' levels were 0.5 eV from measured ones on average."}, "notes": ["The remaining notes are on the crystal's structure and ground state.", "In a crystal of molecules, the gap in r²SCAN+rVV10 was typically 35 to 45% narrower than by G₀W₀ in our tests."], "caution": "Some of these results are doubtful; see the notes after them.", "values": {"host_band_gap_eV": 3.43, "stable_charges": [0, -1], "transition_levels": [{"charges": "0/-1", "above_valence_band_eV": 1.71, "below_conduction_band_eV": 1.72}]}, "structure": {"cell": {"a": 6.261, "b": 7.009, "c": 9.538, "alpha": 75.57, "beta": 72.26, "gamma": 86.93}, "sites": [["C", "2i", 0.03, 0.365, 0.2498], ["C", "2i", 0.0318, 0.4403, 0.1023], ["C", "2i", 0.0675, 0.8798, 0.1781], ["C", "2i", 0.0941, 0.9537, 0.022], ["C", "2i", 0.1316, 0.1075, 0.714], ["C", "2i", 0.1643, 0.4886, 0.937], ["C", "2i", 0.1804, 0.6365, 0.6391], ["C", "2i", 0.2952, 0.9411, 0.907], ["C", "2i", 0.3153, 0.0182, 0.7566], ["C", "2i", 0.3719, 0.5681, 0.678], ["C", "2i", 0.3688, 0.4917, 0.8305], ["H", "2i", 0.177, 0.3075, 0.2821], ["H", "2i", 0.1927, 0.695, 0.5204], ["H", "2i", 0.5201, 0.4409, 0.8586], ["H", "2i", 0.5299, 0.5762, 0.5888], ["F", "2i", 0.1514, 0.1753, 0.5672], ["F", "2i", 0.238, 0.7967, 0.226], ["F", "2i", 0.4729, 0.8512, 0.9413], ["F", "2i", 0.4935, 0.9927, 0.3501]], "relaxed_in": "r²SCAN+rVV10", "starting_structure": "a measured one from the Crystallography Open Database"}, "ground_state": {"method": "r²SCAN+rVV10", "program": "our DFT code", "energy_above_hull_meV_per_atom": 388, "magnetic_order": "none"}, "notes_on_the_results": {"notes": ["Charges from +3 to −1 were calculated, in a supercell of 114 atoms whose images lie 9.6 Å apart. There, at one mean-value k-point, away from Γ, VASP relaxed ten defect structures with PBEsol, and then, with r²SCAN+rVV10, the best at each charge that the defect held. A relaxation stops, often at its first step in the second functional, once it is predicted to gain under 4 meV more in the first or 8 meV in the second, and that gain is counted. One that runs out of steps may have up to 50 meV left. The size correction (after Kumagai and Oba) uses a static permittivity of 2.3 to 3.8 by axis. Of two sites it is on the one that is lowest at a charge of +1, by 0.11 eV in PBEsol. Its other charges were started only there, and on another site its levels may differ. Of the four sites that F has, only three were calculated.", "VASP then ran HSE06 on two of the defect's structures and on the perfect cell, with the atoms held. Those are the states that were stable in r²SCAN or might become so, and the hybrid hasn't tested any other charge. The valence-band top is the perfect cell's highest level, moved by r²SCAN's step from its k-point to the true top, and the gap of 3.4 eV is HSE06's by our DFT code.", "As the Fermi level rises through the gap, the defect's charge goes from 0 to −1. (0/−1) lies 1.71 eV above the valence-band top and 1.72 eV below the conduction-band bottom. No positive state was found to be stable in the gap.", "Counting from the valence-band top, the study from r²SCAN+rVV10's energies, in the same gap, has (0/−1) at 1.61 eV.", "At a charge of 0, with one unpaired electron and 74% of the atoms' spin on one C, its nearest C (at first 1.33 Å away) moves about 0.05 Å outwards. At a charge of −1, its nearest C (at first 1.33 Å away) moves about 0.1 Å inwards.", "It didn't settle on every site, so a lower one may have been missed.", "HSE06 often makes so wide a gap too narrow, by a few tenths of an eV or, in the widest, by over 2 eV, so levels may lie further from one edge or both than is given, and one just inside the true gap may be missed.", "The remaining notes are on the crystal's structure and ground state.", "Its volume ends 6% smaller than in the measured structure from which it began. The calculation leaves out thermal and zero-point expansion."]}, "run_times": {"this_property": ["Our DFT code, r²SCAN single point, 2 runs (38 atoms): 5 s (30 k-points) and 18 s (120 k-points) on 16 vCPUs (AMD EPYC).", "Our DFT code, r²SCAN single point with band energies, 3 runs (38 atoms): from 11 s (48 k-points, bands at 4 k-points) to 20 s (30 k-points, bands at 106 k-points) on 16 vCPUs, summing to 44 s.", "Our DFT code, HSE06 single point with band energies (38 atoms, 30 k-points, bands at 3 k-points): 4.3 min on 16 vCPUs (Intel Xeon).", "Our DFT code, r²SCAN DFPT Γ-point phonons, permittivity and Born charges with their ground state (38 atoms, 48 k-points, further k-points of its own for the field's response): 2.9 min on 16 vCPUs (Intel Xeon).", "pydefect, finite-size charge corrections, 10 runs: 2 to 4 s each on 4 vCPUs, summing to 22 s.", "Its runs, timed or not, include those on the perfect crystal, and the semilocal search for the defect's structures."]}}